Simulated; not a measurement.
{"formula": "TlCl2", "space_group": "I4_1/a", "property": "dielectric response", "method": {"name": "r²SCAN perturbation theory for the field, and r²SCAN+rVV10 finite displacements for the vibrations, at 0 K", "program": "dft", "known_error": "In our tests against measurements, in r²SCAN, electronic permittivities of main-group and closed-shell compounds were typically 4% too high (65 crystals), and static ones under 20 were 4% off (85, mostly measured at room temperature)."}, "notes": ["The indices and the reflectance, at normal incidence, hold well below the gap and above the vibrations, and the polarisability is by Clausius and Mossotti's relation. A single permittivity is a mean over directions, and the single index and the reflectance follow from the mean electronic permittivity. The principal indices are listed lowest first, and the birefringence is their spread.", "Tensors have x along a and y in the plane of a and b, and a Born tensor is that of the atom at its site's listed position, with a row for each direction of the field. An element's sites are numbered in the structure's order.", "The listed frequencies are harmonic, at Γ and transverse, with each degenerate set given once. Stability away from Γ wasn't calculated.", "The values leave out spin–orbit coupling.", "The remaining notes are on the crystal's structure and ground state.", "The gap of a halide in r²SCAN+rVV10 is typically 25 to 35% too narrow, by our tests."], "structure": {"origin_choice": 2, "cell": {"a": 6.975, "c": 15.058}, "sites": [["Tl", "4a", 0, 0.25, 0.125], ["Tl", "4b", 0, 0.25, 0.625], ["Cl", "16f", 0.1708, 0.0082, 0.2141]], "relaxed_in": "r²SCAN+rVV10", "starting_structure": "a calculated one from the Materials Project"}, "values": {"static_permittivity": 11.9, "electronic_permittivity": 3.73, "ionic_permittivity": 8.17, "refractive_index": 1.93, "principal_refractive_indices": [1.922, 1.935, 1.935], "birefringence": 0.013, "reflectance_below_the_gap": 0.101, "electronic_polarisability_Å3_per_formula_unit": 10.4, "static_permittivity_tensor": [[12.9, 0, 0], [0, 12.9, 0], [0, 0, 9.99]], "electronic_permittivity_tensor": [[3.75, 0, 0], [0, 3.75, 0], [0, 0, 3.69]], "born_charges_e": [{"site": "Tl1", "mean": 3.12, "tensor": [[3.14, 0.18, 0], [-0.18, 3.14, 0], [0, 0, 3.08]]}, {"site": "Tl2", "mean": 1.93, "tensor": [[1.96, -0.09, 0], [0.09, 1.96, 0], [0, 0, 1.88]]}, {"site": "Cl", "mean": -1.26, "tensor": [[-1.15, 0.5, -0.17], [0.55, -1.4, 0.47], [-0.21, 0.53, -1.24]]}], "infrared_active_frequencies_cm-1": [37, 43, 55, 61, 97, 118, 262, 267], "permittivity_that_each_adds": [4.34, 0.0, 1.42, 0.05, 1.17, 0.49, 0.2, 0.51], "other_optical_frequencies_cm-1": [25, 29, 54, 57, 62, 73, 91, 97, 97, 118, 126, 130, 259, 272, 277, 281], "highest_polar_longitudinal_frequency_cm-1": 295}, "ground_state": {"method": "r²SCAN+rVV10", "program": "dft", "energy_above_hull_meV_per_atom": 12, "magnetic_order": "none"}, "notes_on_the_results": {"notes": ["Of the 8.17 that the ions add to the mean permittivity, 4.34 comes from the vibration at 37 cm⁻¹ (kinetic energy 78% Cl and 22% Tl), 1.42 from that at 55 cm⁻¹ (86% Cl and 14% Tl) and 1.17 from that at 97 cm⁻¹ (90% Cl). The polar vibrations' mean frequency, weighted by what each adds and taken over inverse squares, is 46 cm⁻¹.", "The lowest optical vibration's kinetic energy is 90% Tl, and the highest one's 100% Cl.", "The structure's symmetry forbids piezoelectricity."]}, "run_times": {"this_property": ["r²SCAN+rVV10 finite-difference Γ-point phonons with their ground state (12 atoms, 4×4×4 k-mesh): 47 s on 16 vCPUs (AMD EPYC).", "r²SCAN DFPT permittivity and Born charges with their ground state (12 atoms, 4×4×4 k-mesh, further k-points of its own for the field's response): 9 s on 16 vCPUs (AMD EPYC).", "Together these used 15 vCPU-minutes."]}}